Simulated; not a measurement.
{"formula": "AcCoNbO6", "space_group": "C2", "property": "magnetic ground state among collinear orders", "method": {"name": "r²SCAN+U (U = 2.3 eV on Co)", "program": "dft", "known_error": "On oxides and halides with a U in our tests, it told rightly whether a magnet has a net moment or is an antiferromagnet in 158 of 184, missed measured ordered moments by 0.3 μB on average, and gave an order to 10 of 11 that really have none."}, "notes": ["The moments are spins alone, and a site's is that within a sphere whose radius is about 0.4 of its atom's shortest bond.", "A label such as O3 counts that element's sites, in the structure's order.", "The values with spin–orbit coupling rest on a further run, with no atom moved and the spins started along c. All the others leave it out.", "The crystal's structure is within 0.1 Å of space group P312.", "In our tests on oxides, the gap in r²SCAN with a U missed measured ones by 0.5 eV on average, and was about as often too wide as too narrow.", "With a U, an order of the d orbitals can distort a crystal far more than it really does."], "caution": "Some of these results are doubtful; see the notes after them.", "structure": {"cell": {"a": 5.142, "b": 8.839, "c": 5.365, "beta": 90.59}, "sites": [["Co", "2a", 0, 0, 0], ["Ac", "2b", 0, 0.3314, 0.5], ["Nb", "2a", 0, 0.6632, 0], ["O", "4c", 0.116, 0.8387, 0.2022], ["O", "4c", 0.1802, 0.1353, 0.202], ["O", "4c", 0.2017, 0.5204, 0.2063]], "relaxed_in": "r²SCAN+U (U = 2.3 eV on Co)", "starting_structure": "a calculated one from the Alexandria database"}, "values": {"magnetic_order": "antiferromagnetic", "kind_of_order_is_decided_in_this_method": true, "net_moment_μB_per_formula_unit": 0.0, "site_moments_μB": {"Co": [0.99, -0.99], "O3": [0.04, -0.04]}, "with_spin_orbit": {"sizes_of_spin_moments_μB": {"Co": 0.99}}, "without_it_on_the_same_k_points": {"sizes_of_spin_moments_μB": {"Co": 0.99}}, "list_of_orders": [{"order": "the ground state's order (spins opposed in all of the Co–Co pairs at 5.11 Å, none at 5.14 Å and all at 5.37 Å)", "energy_meV_per_magnetic_atom": -0.6}, {"order": "spins opposed in none of the Co–Co pairs at 5.11 Å, none at 5.14 Å and all at 5.37 Å", "energy_meV_per_magnetic_atom": -0.2}, {"order": "spins opposed in all of the Co–Co pairs at 5.11 Å, none at 5.14 Å and none at 5.37 Å", "energy_meV_per_magnetic_atom": -0.2}, {"order": "parallel spins", "energy_meV_per_magnetic_atom": 0}]}, "ground_state": {"method": "r²SCAN+U", "program": "dft", "energy_above_hull_meV_per_atom": 99}, "notes_on_the_results": {"notes": ["By their coarse meshes of k-points, the list's energies can be several meV off.", "The crystal's relaxation began in space group P312 with 9 atoms in the primitive cell, and didn't keep that symmetry.", "Spins are opposed in all of the Co–Co pairs at 5.11 Å and in none at 5.14 Å.", "This is the lowest state found from 12 collinear starts. The list's distances and energies, per Co, are from rougher runs with fewer k-points, on the structure relaxed from parallel spins. With the full k-points, and relaxed only where that promised a gain, this state lies 0.6 meV per Co below parallel spins. Relaxing this order promised next to no gain, so its structure is the one to which the parallel start relaxed. The list leaves out further states, from +0.4 up.", "The electrons with a U may settle in several states, and this is the lowest that a search found in this cell. The orbitals with a U have less symmetry than the starting structure, and the atoms were free to follow. With parallel spins, the high-spin state, with moments of up to 3.3 μB, lies 98 meV per atom higher."]}}